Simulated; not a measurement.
{"formula": "La4SiAs2", "space_group": "I-42d", "property": "optical response and colour of a metal", "method": {"name": "r²SCAN+rVV10", "program": "dft", "known_error": "In our tests on 21 metals, its reflectance near 633 nm missed the measured one by 4 percentage points in the median, but by 19 to 28 in copper, TiN and AuAl₂, and in an earlier test by 38 in VN."}, "notes": ["The spectrum is that of independent particles, without local fields or spin–orbit coupling. The free electrons' damping isn't calculated, but taken as 0.1 eV. The transitions between bands are smeared by 0.1 eV, and their lifetimes, which would smooth peaks and dips, are left out.", "A reflectance is a flat surface's at normal incidence, and the colour is that of its mirror reflection in daylight. They and ε are means over polarisations. The film is free-standing and has that mean ε, and the sunlight is AM1.5G. The sphere is far smaller than the wavelength, and a value for a range is a mean over photon energy. The dip is the lowest clear local minimum from 390 to 750 nm, and its place is only rough.", "r²SCAN+rVV10 misplaces the f levels of La, so the transitions from or to them are unreliable.", "The lowest plasmon is taken as the first energy at which ε₁ rises through zero with an ε₂ under 2, or under 5 if that zero is sharp. The strongest peak of energy loss can lie far higher. Over 8 eV ε₁ often grazes zero, so the plasmon can be many eV wide, and another zero could have counted. Its energy hasn't been tested against measurement."], "structure": {"cell": {"a": 9.215, "c": 9.225}, "sites": [["La", "16e", 0.0662, 0.1828, 0.3056], ["Si", "4a", 0, 0, 0], ["As", "8d", 0.3753, 0.25, 0.125]], "relaxed_in": "r²SCAN+rVV10", "starting_structure": "a guess, made by putting other elements into another crystal's structure, and relaxing or resizing it with learned potentials"}, "values": {"unscreened_plasma_energy_of_free_electrons_eV": 2.05, "polarisation_of_plasmon_and_onset": "none, as they are those of the mean ε", "lowest_plasmon_eV": 12.98, "interband_onset_eV": null, "reflectance_percent": {"450 nm": 40, "550 nm": 33, "633 nm": 34, "650 nm": 37}, "permittivity_at_633_nm": {"ε1": 2.5, "ε2": 8.3}, "dip_in_reflectance": {"wavelength_nm": 600, "reflectance_percent": 31}, "interband_ε2": {"0.5 eV": 29, "0.75 eV": 9.0, "1 eV": 11, "1.25 eV": 19, "1.5 eV": 19, "2 eV": 7.7, "3 eV": 13, "5 eV": 7.9}, "colour_CIELAB": {"L*": 64, "a*": 3, "b*": -8, "C*": 8}, "sunlight_absorbed_by_an_opaque_piece_percent": 56, "daylight_through_a_10_nm_film_percent": 45, "width_of_hyperbolic_range_eV": 0.0, "absorption_of_a_small_sphere_in_water_um2_per_um3": {"400 to 700 nm": 14, "700 to 1350 nm": 6.8}, "mean_interband_ε2_from_800_to_2500_nm": 15}, "ground_state": {"method": "r²SCAN+rVV10", "program": "dft", "energy_above_hull_meV_per_atom": 13, "magnetic_order": "none"}, "notes_on_the_results": {"notes": ["The mean ε₁ first rises through zero at 0.83 eV, but with an ε₂ of 8.6 that is too damped to count as a plasmon. The lowest zero that is sharp, or has little loss, is the plasmon at 12.98 eV.", "Up to 8 eV, the mean ε₂ of the transitions between bands has local peaks of 20 at 1.4 eV and 13 at 3.0 eV. It is already over 1 at 0.3 eV, the lowest energy that is looked at, so no onset is given. A clear window, in which it stays under 1 just above the plasmon, is looked for only where the plasmon lies under 5 eV.", "At 633 nm, depending on the polarisation, it reflects 36% across c and 32% along c, a contrast of 4 points.", "Between 0.5 and 5 eV, a small sphere of it in water absorbs with its most prominent peak at 1.92 eV, where its cross-section for each volume is 17 μm² per μm³ and ε is 1.5 + 9.2i for the polarisation that absorbs most. By 5 eV that cross-section has risen further, to 55. The sphere's plasmon needs ε₁ near −3.5 and a small ε₂.", "From 4.87 eV to 5.40 eV, ε₁ is negative for one polarisation and positive for another, and that is the widest of several such stretches. But to count as hyperbolic it has to be larger in size than ε₂ in both, and no such range is 0.05 eV wide. Within that stretch it comes nearest at 5.06 eV, where ε is 0.58 + 7.7i across c and −0.69 + 8.5i along c."]}, "run_times": {"this_property": ["r²SCAN+rVV10 single point with independent-particle optics (14 atoms, 192 k-points, 48-point k-mesh for the optics, 284 bands, k·p interpolation between the k-points): 50 s on 16 vCPUs (AMD EPYC)."]}}